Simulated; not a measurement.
{"series": "The ions of BMe₃₋ₙ(OiPr)ₙ, in the gas", "what_changes": "the number of Me ligands that OiPr replaces, n", "about": "These values are gathered from the members' own records, and the series may have further members that aren't given here. A pair of members is compared in the methods that have both. The methods disagree on it if two put it in opposite orders, each by more than any stated margin, and it's otherwise too close to tell if one is within that margin. Signs are counted likewise. A percentage is null where the mean size is within the margin. Agreement between methods doesn't show that they're right.", "quantities": [{"quantity": "the vertical ionisation energy, in eV", "methods_and_checks": ["Single points in PySCF, in a triple-zeta basis with diffuse functions (quadruple zeta for CCSD(T)), on ωB97X-D3(BJ) structures, with a shared spin–orbit shift and, unless the value is vertical, zero-point energy. A member may never have been made. The check that follows covers only the members that are marked as within it. On 58 measured vertical ionisation energies of main-group molecules (all closed-shell, and mostly halides, hydrides and organics), ωB97M-V is off by a mean of 0.14 eV (1.3%), which passes the limit of 3% that was set beforehand, as do its trends."], "members": [{"member": "BMe3", "note": "It's within the check.", "ωB97M-V": 10.82, "PBE0-D3(BJ)": 10.58, "r²SCAN-D4": 10.39, "B2GP-PLYP-D3(BJ)": 10.84, "CCSD(T)": 11.01}, {"member": "BMe2(OiPr)", "ωB97M-V": 10.16, "PBE0-D3(BJ)": 9.87, "r²SCAN-D4": 9.61, "B2GP-PLYP-D3(BJ)": 10.12, "CCSD(T)": 10.34}, {"member": "B(OiPr)3", "ωB97M-V": 9.95, "PBE0-D3(BJ)": 9.49, "r²SCAN-D4": 9.08, "B2GP-PLYP-D3(BJ)": 9.91}], "agreement": {"margin": 0.05, "all methods": {"on_each_member's_sign": {"agree": 3, "disagree": 0}, "on_each_pair's_order": {"agree": 3, "disagree": 0}}, "PBE0-D3(BJ) against ωB97M-V": {"on_each_member's_sign": {"agree": 3, "disagree": 0}, "on_each_pair's_order": {"agree": 3, "disagree": 0}, "mean_difference": -0.33, "mean_absolute_difference_as_percent_of_the_mean_size": 3.2, "mean_absolute_difference_in_changes_between_members_as_percent_of_their_mean_size": 25.3}, "r²SCAN-D4 against ωB97M-V": {"on_each_member's_sign": {"agree": 3, "disagree": 0}, "on_each_pair's_order": {"agree": 3, "disagree": 0}, "mean_difference": -0.617, "mean_absolute_difference_as_percent_of_the_mean_size": 6.0, "mean_absolute_difference_in_changes_between_members_as_percent_of_their_mean_size": 50.6}, "B2GP-PLYP-D3(BJ) against ωB97M-V": {"on_each_member's_sign": {"agree": 3, "disagree": 0}, "on_each_pair's_order": {"agree": 3, "disagree": 0}, "mean_difference": -0.02, "mean_absolute_difference_as_percent_of_the_mean_size": 0.3, "mean_absolute_difference_in_changes_between_members_as_percent_of_their_mean_size": 6.9}, "CCSD(T) against ωB97M-V": {"on_each_member's_sign": {"agree": 2, "disagree": 0}, "on_each_pair's_order": {"agree": 1, "disagree": 0}, "mean_difference": 0.185, "mean_absolute_difference_as_percent_of_the_mean_size": 1.8, "mean_absolute_difference_in_changes_between_members_as_percent_of_their_mean_size": 1.5}}}, {"quantity": "the adiabatic ionisation energy, in eV", "methods_and_checks": ["Single points in PySCF, in a triple-zeta basis with diffuse functions (quadruple zeta for CCSD(T)), on ωB97X-D3(BJ) structures, with a shared spin–orbit shift and, unless the value is vertical, zero-point energy. A member may never have been made. Each ion has the lowest form that any start reached. Other isomers weren't searched for, and may lie lower. The check that follows covers only the members that are marked as within it. On 34 measured adiabatic ionisation energies of main-group molecules (mostly small hydrides, halides and alkyls, and none of Ga, In, Sn or Zn), ωB97M-V is off by a mean of 0.16 eV (1.6%), which passes the limit of 3% that was set beforehand, as do its trends."], "members": [{"member": "BMe3", "note": "It's within the check.", "ωB97M-V": 9.79, "PBE0-D3(BJ)": 9.61, "r²SCAN-D4": 9.47, "B2GP-PLYP-D3(BJ)": 9.8, "CCSD(T)": 9.95}, {"member": "BMe2(OiPr)", "ωB97M-V": 9.36, "PBE0-D3(BJ)": 9.17, "r²SCAN-D4": 8.99, "B2GP-PLYP-D3(BJ)": 9.32, "CCSD(T)": 9.49}, {"member": "B(OiPr)3", "note": "B(OiPr)3⁺ has 1 stretched or broken C–H bond (2.23 Å) and 1 new O–H contact at a bonding distance (0.98 Å). So this value isn't comparable with an intact ion's.", "ωB97M-V": 8.8, "PBE0-D3(BJ)": 8.6, "r²SCAN-D4": 8.54, "B2GP-PLYP-D3(BJ)": 8.77}], "agreement": {"margin": 0.05, "all methods": {"on_each_member's_sign": {"agree": 3, "disagree": 0}, "on_each_pair's_order": {"agree": 3, "disagree": 0}}, "PBE0-D3(BJ) against ωB97M-V": {"on_each_member's_sign": {"agree": 3, "disagree": 0}, "on_each_pair's_order": {"agree": 3, "disagree": 0}, "mean_difference": -0.19, "mean_absolute_difference_as_percent_of_the_mean_size": 2.0, "mean_absolute_difference_in_changes_between_members_as_percent_of_their_mean_size": 2.0}, "r²SCAN-D4 against ωB97M-V": {"on_each_member's_sign": {"agree": 3, "disagree": 0}, "on_each_pair's_order": {"agree": 3, "disagree": 0}, "mean_difference": -0.317, "mean_absolute_difference_as_percent_of_the_mean_size": 3.4, "mean_absolute_difference_in_changes_between_members_as_percent_of_their_mean_size": 11.1}, "B2GP-PLYP-D3(BJ) against ωB97M-V": {"on_each_member's_sign": {"agree": 3, "disagree": 0}, "on_each_pair's_order": {"agree": 3, "disagree": 0}, "mean_difference": -0.02, "mean_absolute_difference_as_percent_of_the_mean_size": 0.3, "mean_absolute_difference_in_changes_between_members_as_percent_of_their_mean_size": 5.1}, "CCSD(T) against ωB97M-V": {"on_each_member's_sign": {"agree": 2, "disagree": 0}, "on_each_pair's_order": {"agree": 1, "disagree": 0}, "mean_difference": 0.145, "mean_absolute_difference_as_percent_of_the_mean_size": 1.5, "mean_absolute_difference_in_changes_between_members_as_percent_of_their_mean_size": 7.0}}}, {"quantity": "the peak of the total cross section for ionisation by electrons, in Å²", "methods_and_checks": ["The binary-encounter-Bethe (BEB) model, on PySCF's Hartree–Fock orbitals with its threshold moved to DFT's ionisation energy, or on G₀W₀'s levels from ωB97X-D3(BJ). Both have core potentials beyond Ne. On 13 measured peak cross sections of main-group molecules (etchants, CO2 and halides of Si, Ga, Ge and Sn), BEB on Hartree–Fock's levels is off by a mean of 1.54 Å² (20.6%), and it misses the limits that were set beforehand (20% in values, 50% in their differences, and 85% of those with the right sign). On those 13, BEB on G₀W₀'s levels is off by 22.7%, and misses the limits too. On 7 more (alcohols, oxides of nitrogen and C2H2), which are too few to judge, the two are off by 12.5% and 20.6%, or 16.1% and 19.5% with a rough value for SiMe4."], "members": [{"member": "BMe3", "BEB on Hartree–Fock's levels": 11.1, "BEB on G₀W₀'s levels": 11.8}, {"member": "BMe2(OiPr)", "BEB on Hartree–Fock's levels": 16.7, "BEB on G₀W₀'s levels": 18.6}, {"member": "B(OiPr)3", "BEB on Hartree–Fock's levels": 29.2, "BEB on G₀W₀'s levels": 32.9}], "agreement": {"BEB on G₀W₀'s levels against BEB on Hartree–Fock's levels": {"on_each_member's_sign": {"agree": 3, "disagree": 0}, "on_each_pair's_order": {"agree": 3, "disagree": 0}, "mean_difference": 2.1, "mean_absolute_difference_as_percent_of_the_mean_size": 11.1, "mean_absolute_difference_in_changes_between_members_as_percent_of_their_mean_size": 16.6}}}, {"quantity": "the mean static electronic polarisability, in Å³", "methods_and_checks": ["ωB97M-V without its VV10 term, in PySCF, with all electrons in x2c-TZVPPall and diffuse functions. The polarisability is the electronic part alone, from the dipole in small static fields. The check that follows covers only the members that are marked as within it. On 16 measured polarisabilities (of hydrides, halides, three metallocenes and OsO4), ωB97M-V is off by a mean of 0.31 Å³ (3.6%), which passes the limit of 6% that was set beforehand, as do its trends."], "members": [{"member": "BMe3", "ωB97M-V": 8.11}, {"member": "BMe2(OiPr)", "ωB97M-V": 12.3}, {"member": "B(OiPr)3", "ωB97M-V": 20.7}]}]}